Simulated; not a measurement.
{"formula": "Co3Cu", "space_group": "R-3m", "property": "orbital make-up of the electronic states", "method": {"name": "r²SCAN, with Löwdin's projections of the states", "program": "our DFT code", "known_error": "In our tests on 61 crystals, our DFT code and VASP agreed within 0.05 eV on a centre and 1 point on a share nine times in ten, but another choice of orbitals often changes a share by 10 to 60% of itself, and typically moves a centre by 0.1 eV, or by 0.3 for an early metal's d and 0.7 for a metal's p."}, "notes": ["Our DFT code projects the states on free atoms' orbitals, made orthogonal by Löwdin's method, and our own script averages over energy, so counts and shares are approximate.", "A shell's centre is the mean energy of the middle 80% of its filled states, over all its element's atoms, and its marks are the means around their 10% and 90% points. Its count includes its share of the bonds, so a formally empty shell has one too.", "Energies are from the Fermi level, and states are counted down to −12 eV. A shell may have gaps between its marks, so its centre is a mean and needn't be a level. Weight in a distant band can pull a mark far out, and the centre too.", "Densities of states are of both spins, and are converged to about 5%, except beside narrow peaks and in dips. Those at the Fermi level are averaged over about 0.1 eV, so beside a steep edge they take in its tail.", "The rest of the states lies in shells that aren't named, such as most elements' outer s, or in no orbital, as between the atoms. Most metals' empty p shells aren't projected on, so their neighbours' counts and shares take in part of that weight.", "The remaining notes are on the crystal's structure and ground state.", "r²SCAN puts the magnetic metals Cr, Fe and Co too low in energy beside many of their compounds, so one that has been made can seem unstable, most of all where that element is among its competing phases.", "r²SCAN can give a metal moments that are too large, or that the real one lacks, and can choose the wrong order."], "structure": {"cell": {"a": 2.478, "c": 24.714}, "sites": [["Co", "3a", 0, 0, 0], ["Co", "6c", 0, 0, 0.252], ["Cu", "3b", 0, 0, 0.5]], "relaxed_in": "r²SCAN", "starting_structure": "a calculated one from the Alexandria database"}, "values": {"filled_shells": {"Co 3d": {"electrons_per_atom": 7.8, "centre_eV": -2.81, "lower_mark_eV": -5.0, "upper_mark_eV": -0.9}, "Cu 3d": {"electrons_per_atom": 9.8, "centre_eV": -3.17, "lower_mark_eV": -4.7, "upper_mark_eV": -1.7}}, "states_at_the_fermi_level_per_eV_per_atom": 0.7, "mean_states_per_eV_per_atom_in_ranges_from_the_fermi_level": {"−1.5 to 0 eV": 1.0, "−0.3 to 0 eV": 0.69, "0 to 0.3 eV": 0.69, "0 to 1.5 eV": 0.94}, "shares_at_the_fermi_level_percent": {"Co 3d": 78, "Cu 3d": 6, "the rest": 16}, "states_at_the_fermi_level_per_eV_per_atom_of_its_element": {"Co 3d": 0.73, "Cu 3d": 0.17}}, "ground_state": {"method": "r²SCAN", "program": "our DFT code", "energy_above_hull_meV_per_atom": 71, "magnetic_order": "ferromagnetic"}, "notes_on_the_results": {"notes": ["Within 1.5 eV of the Fermi level the density of states, per eV and atom and averaged over about 0.1 eV, is highest (1.79) at the lower end of that range. Within 1.5 eV of the Fermi level it is lowest (0.66) at +0.10 eV."]}, "run_times": {"this_property": ["Our DFT code, r²SCAN single point with density of states (4 atoms, 16×16×16 k-mesh, 30×30×30 k-mesh for the density of states, spin-polarised): 63 s on 16 vCPUs (AMD EPYC)."]}}